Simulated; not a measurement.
{"formula": "Ti6PtSe2", "space_group": "P-62m", "property": "Bader charges", "method": {"name": "r²SCAN, with Bader's analysis of the density", "program": "our DFT code", "known_error": "In our tests on over 100 crystals, our DFT code's and VASP's mean charges of an element differed by 0.01 e in the median, and by about 0.3 e at most, in perchlorates, where our DFT code's match a calculation with all the electrons."}, "notes": ["Sites are numbered by element in the order of the structure's list, and are given only where an element's atoms differ by 0.05 e or more.", "A Bader charge is not an oxidation state: in a salt it's usually smaller, and in an alloy it also counts how the atoms share the space.", "Our own script averages the atoms' charges, and gives any maximum of the density on a bond between two like atoms of a non-metal or metalloid to those atoms.", "Electrons between the atoms, as in an electride, count as an atom's unless the density has a maximum there.", "The values leave out spin–orbit coupling."], "structure": {"cell": {"a": 6.977, "c": 3.479}, "sites": [["Ti", "3f", 0.4161, 0, 0], ["Ti", "3g", 0.7384, 0, 0.5], ["Pt", "1a", 0, 0, 0], ["Se", "2d", "1/3", "2/3", 0.5]], "relaxed_in": "r²SCAN", "starting_structure": "a calculated one from the Alexandria database"}, "values": {"mean_charges_e": {"Ti": 1.03, "Pt": -2.68, "Se": -1.75}, "charges_of_unlike_sites_e": {"Ti1": 0.96, "Ti2": 1.11}, "mean_basin_volumes_Å3": {"Ti": 12.2, "Pt": 26.7, "Se": 23.4}}, "ground_state": {"method": "r²SCAN", "program": "our DFT code", "energy_above_hull_meV_per_atom": 82, "magnetic_order": "none"}, "run_times": {"this_property": ["Our DFT code, r²SCAN single point with Bader charges (9 atoms, 686 k-points): 57 s on 4 vCPUs (Intel Xeon)."]}}